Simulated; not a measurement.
{"formula": "CoGe2", "space_group": "Cmce", "property": "Bader charges", "method": {"name": "r²SCAN, with Bader's analysis of the density", "program": "our DFT code", "known_error": "In our tests on over 100 crystals, our DFT code's and VASP's mean charges of an element differed by 0.01 e in the median, and by about 0.3 e at most, in perchlorates, where our DFT code's match a calculation with all the electrons."}, "notes": ["Sites are numbered by element in the order of the structure's list, and are given only where an element's atoms differ by 0.05 e or more.", "A Bader charge is not an oxidation state: in a salt it's usually smaller, and in an alloy it also counts how the atoms share the space.", "Our own script averages the atoms' charges, and gives any maximum of the density on a bond between two like atoms of a non-metal or metalloid to those atoms.", "Electrons between the atoms, as in an electride, count as an atom's unless the density has a maximum there.", "The remaining notes are on the crystal's structure and ground state.", "r²SCAN puts the magnetic metals Cr, Fe and Co too low in energy beside many of their compounds, so one that has been made can seem unstable, most of all where that element is among its competing phases."], "values": {"mean_charges_e": {"Co": -0.27, "Ge": 0.14}, "charges_of_unlike_sites_e": {"Ge1": 0.18, "Ge2": 0.1}, "mean_basin_volumes_Å3": {"Co": 11.8, "Ge": 15.3}}, "structure": {"cell": {"a": 10.792, "b": 5.607, "c": 5.601}, "sites": [["Co", "8d", 0.117, 0, 0], ["Ge", "8e", 0.25, 0.2482, 0.25], ["Ge", "8f", 0, 0.1587, 0.3416]], "relaxed_in": "r²SCAN", "starting_structure": "a calculated one from the Materials Project"}, "ground_state": {"method": "r²SCAN", "program": "our DFT code", "energy_above_hull_meV_per_atom": 60, "magnetic_order": "none"}, "run_times": {"this_property": ["Our DFT code, r²SCAN single point with Bader charges (12 atoms, 560 k-points): 18 s on 16 vCPUs (AMD EPYC)."]}}